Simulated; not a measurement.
{"formula": "CeTe3", "space_group": "Cmcm", "property": "sound speeds, the Debye temperature, and rough estimates of the thermal conductivity", "method": {"name": "Christoffel's equation for sound, starting from the crystal as relaxed in MS2", "program": "VASP 6.6.1", "run_in": "MS2", "by_quantity": ["Debye temperature, longitudinal speed of sound, transverse speed of sound: MS2, from the elastic constants"], "in_general": "The elastic constants, from strained cells in the ground state's own method, give the speeds and the Debye temperature. Cahill's model gives the conductivity of a glass, and Slack's formula a rough one for the crystal, with no scattering calculated and the anharmonicity guessed from Poisson's ratio. In our test on 51 measured crystals, with r²SCAN's elastic constants, Slack's was typically off by a factor of 2.6, either way. The ground state's own program gives the stresses. Our own scripts fit the elastic constants to them, and apply the published formulas.", "caveats": ["MS2 has no long-range dispersion forces, so any speed that rests on contacts between neutral layers, chains or molecules is unsure.", "The ground state's runs didn't search the filling of the open d or f shell, so a state of lower energy, perhaps with a gap, may have been missed.", "In our tests on magnetic metals, MS2's runs in VASP on one structure settled in states up to 0.17 eV per atom apart."]}, "notes": ["MS2 has no long-range dispersion forces, so any speed that rests on contacts between neutral layers, chains or molecules is unsure."], "caution": "Some of these results are doubtful; see the notes after them.", "structure": {"cell": {"a": 4.35, "b": 26.206, "c": 4.375}, "sites": [["Ce", "4c", 0, 0.1695, 0.25], ["Te", "4c", 0, 0.295, 0.25], ["Te", "4c", 0, 0.5736, 0.25], ["Te", "4c", 0, 0.9264, 0.25]], "relaxed_in": "MS2", "starting_structure": "a calculated one from the Materials Project"}, "values": {"longitudinal_sound_speed_of_a_polycrystal_in_km/s": 2.93, "shear_sound_speed_of_a_polycrystal_in_km/s": 1.72, "Debye_mean_of_the_sound_speeds_in_km/s": 1.75, "highest_sound_speed_in_any_direction_in_km/s": 4.34, "lowest_sound_speed_in_any_direction_in_km/s": 1.27, "acoustic_impedance_of_a_polycrystal_in_MRayl": 20.4, "Debye_temperature_from_the_elastic_constants_in_K": 166, "least_lattice_thermal_conductivity_at_300_K_by_Cahill's_model_in_W/(m_K)": 0.35, "lattice_thermal_conductivity_at_300_K_by_Slack's_formula_in_W/(m_K)": null}, "notes_on_the_results": {"notes": ["Sound, from the elastic constants by VASP's MS2: in a polycrystal 2.93 km/s lengthwise and 1.72 in shear, from a bulk modulus of 32.0 GPa, a shear modulus of 20.7 GPa and a density of 6.96 g/cm³. Its acoustic impedance is 20.4 MRayl.", "The three waves' speeds in km/s are 3.75, 2.73 and 1.27 along a; 2.01, 1.27 and 1.27 along b; 3.76, 2.73 and 1.27 along c. Over all directions they range from 1.27 to 4.34.", "Debye temperature: 166 K, from a mean speed of 1.75 km/s, which is over the single crystal's directions and weights the slowest waves most.", "Cahill's model gives 0.35 W/(m K) at 300 K for the conductivity that its lattice would have as a glass, which is roughly the least that it could have.", "In MS2 it is a metal, whose electrons carry and scatter heat, so Slack's estimate is left out.", "A strain moves atoms by up to 0.10 Å, so a constant may depend on the strain's size."]}, "run_times": {"this_calculation": ["The learned potential PET-OMat, finite-difference Hessian to precondition DFT's relaxation, 7 runs (8 atoms): 11 to 12 s each on 4 vCPUs (AMD EPYC), summing to 79 s.", "VASP, MS2 relaxation in a fixed cell for the elastic constants, 7 runs (8 atoms, 16×16×16 k-mesh, spin-polarised): from 1.8 h (3 steps) to 6.4 h (5 steps) on 32 vCPUs, summing to 32 h.", "VASP, MS2 single point for the elastic constants (8 atoms, 16×16×16 k-mesh, spin-polarised): 54 min on 32 vCPUs (AMD EPYC).", "Together these used 1059 vCPU-hours."]}}